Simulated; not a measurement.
{"formula": "TlSnCl3", "space_group": "R-3", "property": "orbital make-up of the electronic states", "method": {"name": "r²SCAN+rVV10, with Löwdin's projections of the states", "program": "our DFT code", "known_error": "In our tests on 61 crystals, our DFT code and VASP agreed within 0.05 eV on a centre and 1 point on a share nine times in ten, but another choice of orbitals often changes a share by 10 to 60% of itself, and typically moves a centre by 0.1 eV, or by 0.3 for an early metal's d and 0.7 for a metal's p."}, "notes": ["Our DFT code projects the states on free atoms' orbitals, made orthogonal by Löwdin's method, and our own script averages over energy, so counts and shares are approximate.", "A shell's centre is the mean energy of the middle 80% of its filled states, over all its element's atoms, and its marks are the means around their 10% and 90% points. Its count includes its share of the bonds, so a formally empty shell has one too.", "Energies are from the valence-band top, and states are counted down to −17 eV. A shell may have gaps between its marks, so its centre is a mean and needn't be a level. Weight in a distant band can pull a mark far out, and the centre too.", "The shares of the highest filled and the lowest empty state are means over any states that are degenerate with them. Those within 0.3 eV can differ, since a flatter band nearby can outweigh that state.", "The rest of the states lies in shells that aren't named, such as most elements' outer s, or in no orbital, as between the atoms.", "These states are calculated without spin–orbit coupling, which would split Sn 5p and Tl 6p.", "The remaining notes are on the crystal's structure and ground state.", "Without spin–orbit coupling, the gap in r²SCAN+rVV10 of a halide of Tl or Pb is typically about 10% too narrow.", "With spin–orbit coupling a gap in r²SCAN+rVV10 is usually too narrow, so it needn't be nearer the real one than the gap without."], "caution": "The crystal's structure or ground state is in some doubt; see the notes after the results.", "values": {"filled_shells": {"Tl 6s": {"electrons_per_atom": 1.9, "centre_eV": -3.17, "lower_mark_eV": -4.9, "upper_mark_eV": -0.5}, "Tl 6p": {"electrons_per_atom": 0.8, "centre_eV": null, "lower_mark_eV": null, "upper_mark_eV": -1.4}, "Sn 5s": {"electrons_per_atom": 1.9, "centre_eV": -4.22, "lower_mark_eV": -7.7, "upper_mark_eV": -0.3}, "Sn 5p": {"electrons_per_atom": 1.4, "centre_eV": null, "lower_mark_eV": null, "upper_mark_eV": -0.4}, "Cl 3p": {"electrons_per_atom": 5.4, "centre_eV": -2.11, "lower_mark_eV": -4.1, "upper_mark_eV": -0.7}}, "shares_within_0.3_eV_of_the_valence_band_top_percent": {"Cl 3p": 54, "Sn 5s": 28, "Sn 5p": 12, "Tl 6s": 5, "Tl 6p": 1, "the rest": 1}, "shares_within_0.3_eV_of_the_conduction_band_bottom_percent": {"Sn 5p": 44, "Tl 6p": 32, "Cl 3p": 9, "Sn 5s": 3, "Tl 6s": 1, "the rest": 12}, "shares_of_the_highest_filled_state_percent": {"Cl 3p": 59, "Sn 5s": 29, "Sn 5p": 11, "Tl 6s": 1}, "shares_of_the_lowest_empty_state_percent": {"Sn 5p": 46, "Tl 6p": 29, "Cl 3p": 9, "Sn 5s": 3, "Tl 6s": 1, "the rest": 13}}, "structure": {"cell": {"a": 8.172, "c": 16.218}, "sites": [["Tl", "6c", 0, 0, 0.11], ["Sn", "6c", 0, 0, 0.3559], ["Cl", "18f", -0.0056, 0.2466, 0.2575]], "relaxed_in": "r²SCAN+rVV10", "starting_structure": "a calculated one, made by putting other elements into a structure from the Materials Project or the Crystallography Open Database and relaxing it with the learned potential PET-OMat"}, "ground_state": {"method": "r²SCAN+rVV10", "program": "our DFT code", "energy_above_hull_meV_per_atom": 34, "magnetic_order": "none"}, "notes_on_the_results": {"notes": ["Part of Tl 6p lies far down, among the s bands, which pull its lower mark down to −14.6 eV, and can pull its centre too, which comes out at −4.82 eV, so neither is given as a value.", "Part of Sn 5p lies far down, among the s bands, which pull its lower mark down to −14.5 eV, and can pull its centre too, which comes out at −3.93 eV, so neither is given as a value.", "The remaining notes are on the crystal's structure and ground state.", "The crystal's relaxation moved far from the starting structure.", "The crystal's strongest bonds, judged by their lengths, formed layers before its relaxation, and now form a three-dimensional network.", "Another structure of this formula, one built by analogy with a form of CsSnCl₃, in space group P2_1/c, lies 24 meV per atom below the crystal."]}, "run_times": {"this_property": ["Our DFT code, r²SCAN+rVV10 single point with density of states (10 atoms, 4×4×4 k-mesh, 9×9×9 k-mesh for the density of states): 9 s on 16 vCPUs (AMD EPYC)."]}}